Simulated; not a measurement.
{"defect": "Sb in place of Si", "place": "1.2 Å into the amorphous SiO₂ from interface 2, Si(001) under SiO₂", "stack": "SiO₂ on Si(001) (model 3)", "series": ["an impurity on one Si site of amorphous SiO₂ (at atom Si120) in a stack of SiO₂ on Si(001) (model 3), by its element"], "model": "The clean cell has 208 atoms and is 10.9 × 10.9 Å in the plane. It repeats 18 Å of Si and 12 Å of amorphous SiO₂, with no vacuum. In the plane the Si has r²SCAN's lattice constant (a = 5.444 Å). The film is one small, fully bonded network of about 2.2 g/cm³, which stands in for the glass. The channel's atoms with one, two and three bonds to O number 2, 5 and 2 at interface 1, and 2, 5 and 0 at interface 2. The cell is one of 48 networks that were annealed by switching bonds under a model of springs, with six H atoms on chosen sorts of site. The learned potential PET-MAD relaxed the lowest, and r²SCAN chose among eight for a low energy, a clean gap, a small field in the channel and a usual density. The cell was aged until 47 anneals and pushes with PET-MAD proposed nothing that r²SCAN put 0.01 eV lower. r²SCAN then relaxed its atoms and its period. A real interface has many local structures, and this is only one. The disorder of so small a cell leaves a built-in field of about 0.5 V/nm in the film, in HSE06, which shifts its levels with depth.", "method": "Plane-wave PAW DFT in our DFT code, with waves that fade out about a cutoff of 510 eV and end at 561, the one k-point (¼, ¼, ¼) and 0.01 eV of Gaussian smearing. The meta-GGA r²SCAN and the screened hybrid HSE06 each relaxed all the atoms, at a fixed lattice. The learned potential PET-MAD, which knows no charge, relaxed 105 starts near this site and proposed 32 forms. Rough neutral single points, and then the relaxed states' orbitals, suggested which charges could be stable with the Fermi level between about -1.6 and 2.7 eV on HSE06's scale below. No charge past ±4 was tried, nor past ±2 in a cell that differs from the clean one only by an O atom or an added H. r²SCAN relaxed the likeliest forms, and some that were built by rule, with the charge +1, 0 or −1. In each charge that it held, it also relaxed any new form among the lowest two that another learned potential found from those forms and 32 or more distortions. That search had two rounds, whose starts and forms are counted together, repeats included. The second had more and other distortions, and handed up to twice as many forms to r²SCAN. HSE06 relaxed the lowest of them and further starts, with the charge +1, 0 or −1. Each charge's lowest state was then solved again, in every functional, with a free spin and a search for lower electronic states. A charge counts only if it stays at the defect. Its periodic images are removed by this study's own solution of Komsa and Pasquarello's model, with a Gaussian charge and a fitted dipole between layers of calculated permittivity, lined up at the far atoms. As a check, HSE06 relaxed each state again in a cell of twice the area, without that search. A layer's band edges are calculated apart, in the same functional on a k-mesh, and lined up by the potential at its inner atoms. They are the bulk material's, and lack a thin layer's confinement, though a monolayer's are those of the lone sheet. A crystal's have r²SCAN's shift from spin–orbit coupling, which nothing else has, and a glass's lie in the tails of its bands. No energy has vibrations or temperature.", "known_errors": "Against 10 measured levels of dangling bonds at Si and SiC under SiO₂, HSE06 was 0.58 eV off on average (28% of the gap). That failed our check, as it did no better between like cases than predicting no change. On Si its +1/0 levels were on average 0.31 eV too low (28%), and its 0/−1 levels 0.13 eV too high (12%). On SiC those of a C adatom over a second-layer C, which may not be the measured centre, were 2.01 eV too high (62%). Against 46 measured levels of main-group defects in bulk crystals, placed in the middle of such stacks' channels, HSE06 gave a value for 43, and was 0.13 eV off on average (7% of the gap). That missed our marks, but beat predicting no change between like cases. Against 24 measured levels of transition metals placed likewise, HSE06 was 0.18 eV off on average (13% of the gap). That passed our check. Against 9 measured levels in insulators, which are less surely assigned, HSE06 gave a value for 7, and was 0.54 eV off on average (8% of the insulator's calculated gap), mostly too low. That missed our marks, but beat predicting no change between like cases. Against 36 measured valence offsets at insulators, HSE06 was 0.73 eV off on average (36% of their size), mostly too low. That missed our marks, but beat predicting no change between like cases. HSE06's isotropic hyperfine couplings were a median of 22% from 9 measured ones. That missed our marks, but beat predicting no change between like cases. This stack's HSE06 barrier for holes from Si into amorphous SiO₂, as a mean over its interfaces, is 0.69 eV (15%) under the median of 4 laboratories' measurements. This stack's HSE06 barrier for electrons from the valence edge of Si into amorphous SiO₂, as a mean over its interfaces, is 0.55 eV (13%) under the median of 2 laboratories' measurements. A 4×4 k-mesh moved r²SCAN's formation energies of seven defects by up to 0.03 eV (about 1%) in a stack on Si that is 12 Å wide, and a Si vacancy's by 0.18 eV (about 5%) in one of 11 Å. The search for forms had one round unless the method says two, and it can miss a lower one, above all in a glass. After one round, a harder search put some charge over 0.1 eV lower in r²SCAN in 18 of 70 random defects, by 0.55 eV on average (19% of those formation energies) and up to 1.3. After two, a third round did so in 8 of 50 others, by 0.47 eV on average (23% of those formation energies) and up to 1.0. A state with fewer than two unpaired electrons had our DFT code's light search for lower electronic states, and its standard one lowered none of 180 such states. In 139 defects, VASP's r²SCAN levels on the same structures differed by 0.02 eV on average (0.8% of the first layer's HSE06 gap).", "notes": ["In HSE06 these atoms have left their sites in the clean stack, by up to 3.1 Å: in charge +1 and 0, O155; in charge −1, O202. The energies and levels of such a charge include that rearrangement.", "A cell of twice the area moves HSE06's energy of charge +1 by +0.15 eV and 0 by +0.15 eV, so the values aren't converged to better than that.", "The defect may have further levels in its own layer's wider gap, since a charge whose orbital lies in the bands of Si can't be kept on it here."], "conventions": "Edges, levels and orbitals count from each functional's own valence edge of Si, where that layer comes nearest to the defect. A formation energy has the Fermi level there, and exchanges atoms with rhombohedral Sb and Si. A solid element has its r²SCAN structure, a dense k-mesh, and no spin unless it's Cr, Mn, Fe, Co or Ni. Atoms keep their numbers in the clean stack. The near atoms' places count from the defect's centre, with z across the layers. Each is at its periodic image nearest that, so a bond may cross the cell's edge. An IAO charge is an atom's charge in our DFT code's intrinsic atomic orbitals. A distortion includes any shift of whole layers against each other, which so small a cell can exaggerate.", "the_site_in_the_clean_stack_in_HSE06": {"atoms": [{"atom": "Si120", "bonds_angstrom": ["O 1.610", "O 1.619", "O 1.620", "O 1.626"], "bond_angles_degrees": [105.9, 108.1, 110.3, 110.3, 111.0, 111.3], "iao_charge": 1.83}]}, "band_edges_eV": {"HSE06": {"Si": {"valence": 0.0, "conduction": 1.13}, "amorphous SiO₂": {"valence": -4.07, "conduction": 3.4}}, "HISS": {"Si": {"valence": 0.0, "conduction": 1.41}, "amorphous SiO₂": {"valence": -4.56, "conduction": 3.98}}, "TASK": {"Si": {"valence": 0.0, "conduction": 1.0}, "amorphous SiO₂": {"valence": -3.83, "conduction": 4.66}}, "r²SCAN": {"Si": {"valence": 0.0, "conduction": 0.76}, "amorphous SiO₂": {"valence": -3.47, "conduction": 2.89}}, "G₀W₀ from HSE06, in the bulk crystal, on HSE06's scale, with no like correction to the defect's levels": {"known_error": "G₀W₀'s edges aren't shown to be better than the hybrids'. It has no vertex terms or vibrations, its gap of Si is 1.41 eV, or 26% over the 1.12 measured at room temperature, and a start from r²SCAN made seven crystals' gaps 6 to 15% narrower.", "Si": {"valence": -0.55, "conduction": 0.86}}}, "lowest held charges as the Fermi level rises through the gap of Si": {"HSE06": ["+1", "0", "−1"], "HISS": ["+1", "0", "−1"], "TASK": ["+1", "0", "−1"], "r²SCAN": ["+1", "0", "−1"]}, "charge_transition_levels": [{"charges": "+1/0", "eV": {"HSE06": 0.48, "HISS": 0.63, "TASK": 0.25, "r²SCAN": 0.2}, "against Si": {"in the gap": ["HSE06", "HISS", "TASK", "r²SCAN"]}, "in_HSE06": {"both_charges_can_be_the_lowest": true, "mass_weighted_distortion_angstrom_root_u": 3.7, "that without the shift of the whole Si against the rest": 3.1, "from the edges of Si, eV": {"over_valence": 0.48, "under_conduction": 0.64}, "from the edges of amorphous SiO₂, eV": {"over_valence": 4.55, "under_conduction": 2.92}, "at the fixed atoms of charge +1": {"vertical_level_eV": 0.76, "relaxation_energy_eV": 0.28}, "at the fixed atoms of charge 0": {"vertical_level_eV": 0.07, "relaxation_energy_eV": 0.41}, "eV in a cell of twice the area": 0.48}}, {"charges": "0/−1", "eV": {"HSE06": 0.82, "HISS": 1.1, "TASK": 0.54, "r²SCAN": 0.53}, "against Si": {"in the gap": ["HSE06", "HISS", "TASK", "r²SCAN"]}, "in_HSE06": {"both_charges_can_be_the_lowest": true, "mass_weighted_distortion_angstrom_root_u": 21.5, "note": "The two charges differ in their bonds, so the distortion and any relaxation energy include that rebonding, which may have a barrier.", "from the edges of Si, eV": {"over_valence": 0.82, "under_conduction": 0.31}, "from the edges of amorphous SiO₂, eV": {"over_valence": 4.89, "under_conduction": 2.58}, "eV in a cell of twice the area": 0.67}}], "U = E(q+1) + E(q−1) − 2E(q), in eV, by q": {"0": {"HSE06": 0.34, "HISS": 0.47, "TASK": 0.29, "r²SCAN": 0.32}}, "charge_states": [{"charge": "+1", "formation_energy_eV": {"HSE06": 4.86, "HISS": 4.98, "r²SCAN": 4.98}, "in_HSE06": {"net_spin_moment_mu_B": 0, "atoms": [{"atom": "Sb209", "bonds_angstrom": {"O170": 1.899, "O155": 1.94, "O202": 1.943}, "bond_angles_degrees": [90.3, 100.2, 101.4], "iao_charge": 1.61}, {"atom": "Si4", "bonds_angstrom": {"O161": 1.617, "O205": 1.626, "O155": 1.629, "Si15": 2.347}, "bond_angles_degrees": [102.4, 105.3, 110.8, 111.5, 112.7, 113.6], "iao_charge": 1.45, "iao_charge_in_the_clean_stack": 1.08}, {"atom": "Si10", "bonds_angstrom": {"O161": 1.642, "Si1": 2.328, "Si18": 2.34, "Si19": 2.375}, "bond_angles_degrees": [102.3, 105.7, 107.1, 109.7, 112.6, 119.3], "iao_charge": 0.52, "iao_charge_in_the_clean_stack": -0.14}, {"atom": "Si5", "bonds_angstrom": {"O184": 1.618, "Si14": 2.302, "Si13": 2.314}, "bond_angles_degrees": [110.0, 116.8, 122.6], "iao_charge": 0.74, "iao_charge_in_the_clean_stack": 1.07}, {"atom": "O155", "bonds_angstrom": {"Si4": 1.629, "Sb209": 1.94}, "bond_angles_degrees": [125.3], "iao_charge": -0.9, "iao_charge_in_the_clean_stack": -0.91}], "new_bonds_angstrom": {"Si4–O155": 1.63, "Si10–O161": 1.64, "O155–Sb209": 1.94, "O170–Sb209": 1.9, "O202–Sb209": 1.94}, "broken_bonds_angstrom": {"Si4–Si10": 3.1, "Si5–O155": 4.6}, "largest_move_of_a_host_atom_angstrom": {"within 5 Å": 2.96, "beyond": 0.24}, "localised_orbitals": [{"eV": 0.64, "spin": "both", "filling": 0.0, "share_on_the_near_atoms": 0.61, "largest_shares": {"Si5": 0.37, "Sb209": 0.08}}], "included_correction_for_periodic_images_eV": -0.02, "near_atoms_angstrom": {"Sb209": [-0.04, 0.17, -0.03], "O155": [-1.26, -1.32, 0.21], "O170": [0.78, -0.73, -1.49], "O202": [-1.16, 1.43, -0.99], "Si4": [-1.97, -1.73, 1.62], "Si140": [0.41, -1.36, -2.95], "O161": [-2.41, -0.29, 2.21], "Si5": [1.21, 1.87, 2.43], "Si133": [-2.0, 2.79, -0.74], "O185": [3.35, -1.08, 0.45], "O143": [-1.08, -2.02, -2.95], "H110": [1.12, -3.62, 0.61], "O187": [-2.16, 3.08, 0.85], "O184": [2.17, 2.9, 1.63], "Si8": [3.11, -1.63, 1.99], "O189": [3.74, 1.18, -0.94], "Si14": [2.21, 0.04, 3.4], "Si15": [-0.49, -2.62, 3.21], "O205": [-3.26, -2.68, 1.36], "Si13": [-0.52, 3.02, 3.44], "Si10": [-3.37, 0.44, 3.32], "Si18": [-1.93, 1.63, 4.73], "Si1": [-4.88, 1.61, 1.99], "Si19": [-4.63, -1.11, 4.61]}}, "change of HSE06's formation energy in a cell of twice the area, eV": 0.15, "higher_forms_without_the_electronic_search": {"r²SCAN": [{"eV_higher": 0.26, "net_spin_moment_mu_B": 0, "new_bonds_angstrom": {"Si15–O161": 1.69, "O155–Sb209": 1.92, "O170–Sb209": 1.92, "O202–Sb209": 1.95}, "broken_bonds_angstrom": {"Si4–Si15": 3.03}}, {"eV_higher": 0.41, "net_spin_moment_mu_B": 0, "new_bonds_angstrom": {"Si10–O161": 1.69, "O155–Sb209": 1.92, "O170–Sb209": 1.92, "O202–Sb209": 1.95}, "broken_bonds_angstrom": {"Si4–Si10": 3.07}}]}}, {"charge": "0", "formation_energy_eV": {"HSE06": 5.34, "HISS": 5.61, "r²SCAN": 5.18}, "in_HSE06": {"net_spin_moment_mu_B": 1, "atoms": [{"atom": "Sb209", "bonds_angstrom": {"O170": 1.917, "O155": 1.965, "O202": 1.973}, "bond_angles_degrees": [92.6, 97.8, 98.4], "iao_charge": 1.55}, {"atom": "Si5", "bonds_angstrom": {"O184": 1.647, "Si13": 2.32, "Si14": 2.342}, "bond_angles_degrees": [108.3, 111.7, 113.8], "iao_charge": 0.48, "iao_charge_in_the_clean_stack": 1.07}, {"atom": "Si4", "bonds_angstrom": {"O205": 1.62, "O161": 1.621, "O155": 1.621, "Si15": 2.357}, "bond_angles_degrees": [103.6, 103.8, 108.9, 111.5, 113.0, 115.6], "iao_charge": 1.44, "iao_charge_in_the_clean_stack": 1.08}, {"atom": "Si10", "bonds_angstrom": {"O161": 1.642, "Si1": 2.329, "Si18": 2.346, "Si19": 2.384}, "bond_angles_degrees": [102.5, 106.1, 106.3, 110.3, 112.4, 119.1], "iao_charge": 0.52, "iao_charge_in_the_clean_stack": -0.14}, {"atom": "O155", "bonds_angstrom": {"Si4": 1.621, "Sb209": 1.965}, "bond_angles_degrees": [119.3], "iao_charge": -0.91, "iao_charge_in_the_clean_stack": -0.91}], "new_bonds_angstrom": {"Si4–O155": 1.62, "Si10–O161": 1.64, "O155–Sb209": 1.97, "O170–Sb209": 1.92, "O202–Sb209": 1.97}, "broken_bonds_angstrom": {"Si4–Si10": 3.09, "Si5–O155": 4.61}, "largest_move_of_a_host_atom_angstrom": {"within 5 Å": 3.1, "beyond": 0.26}, "hirshfeld_spins": {"Si5": 0.43, "Sb209": 0.14, "Si13": 0.07}, "hyperfine_couplings_MHz": [{"atom": "Sb209", "isotope": "Sb-121", "isotropic": 2644.0, "principal_values": [2570.3, 2617.4, 2744.4]}, {"atom": "Si5", "isotope": "Si-29", "isotropic": -437.0, "principal_values": [-550.8, -382.0, -378.1]}, {"atom": "O184", "isotope": "O-17", "isotropic": -42.0, "principal_values": [-54.6, -36.1, -35.3]}, {"atom": "Si13", "isotope": "Si-29", "isotropic": -31.3, "principal_values": [-44.2, -25.5, -24.2]}], "localised_orbitals": [{"eV": 0.12, "spin": "up", "filling": 1.0, "share_on_the_near_atoms": 0.66, "largest_shares": {"Si5": 0.35, "Sb209": 0.12, "Si13": 0.07}}], "included_correction_for_periodic_images_eV": 0.0, "near_atoms_angstrom": {"Sb209": [0.0, 0.0, 0.0], "O170": [0.75, -0.79, -1.57], "O155": [-1.38, -1.39, 0.15], "O202": [-1.1, 1.38, -0.87], "Si4": [-2.02, -1.73, 1.6], "Si5": [1.09, 1.92, 2.19], "O161": [-2.41, -0.27, 2.2], "Si140": [0.4, -1.41, -3.01], "Si133": [-1.95, 2.74, -0.68], "O185": [3.36, -1.11, 0.46], "O143": [-1.1, -2.07, -3.02], "H110": [1.13, -3.61, 0.63], "O187": [-2.19, 3.11, 0.89], "Si14": [2.14, 0.18, 3.34], "Si8": [3.06, -1.56, 2.03], "O189": [3.75, 1.13, -0.94], "O184": [2.18, 3.01, 1.6], "Si15": [-0.51, -2.58, 3.2], "O205": [-3.32, -2.66, 1.4], "Si13": [-0.48, 3.07, 3.45], "Si10": [-3.36, 0.47, 3.32], "Si18": [-1.91, 1.68, 4.71], "Si1": [-4.89, 1.63, 2.0], "Si19": [-4.63, -1.08, 4.6]}}, "change of HSE06's formation energy in a cell of twice the area, eV": 0.15, "higher_forms_without_the_electronic_search": {"r²SCAN": [{"eV_higher": 0.21, "net_spin_moment_mu_B": 1, "new_bonds_angstrom": {"Si10–O161": 1.66, "O155–Sb209": 1.94, "O170–Sb209": 1.95, "O202–Sb209": 2.01}, "broken_bonds_angstrom": {"Si4–Si10": 3.12}}, {"eV_higher": 0.3, "net_spin_moment_mu_B": 1, "new_bonds_angstrom": {"Si15–O161": 1.66, "O155–Sb209": 1.93, "O170–Sb209": 1.96, "O202–Sb209": 1.98}, "broken_bonds_angstrom": {"Si4–Si15": 3.08}}, {"eV_higher": 0.42, "net_spin_moment_mu_B": 1, "new_bonds_angstrom": {"Si15–O161": 1.7, "O155–Sb209": 1.93, "O170–Sb209": 1.95, "O202–Sb209": 1.98}}]}}, {"charge": "−1", "formation_energy_eV": {"HSE06": 6.16, "HISS": 6.72, "r²SCAN": 5.71}, "in_HSE06": {"net_spin_moment_mu_B": 0, "atoms": [{"atom": "Sb209", "bonds_angstrom": {"O155": 1.961, "O161": 1.965, "O170": 2.103, "O202": 2.11}, "bond_angles_degrees": [82.0, 86.9, 87.3, 88.1, 96.1, 167.6], "iao_charge": 1.52}], "new_bonds_angstrom": {"O155–Sb209": 1.96, "O161–Sb209": 1.97, "O170–Sb209": 2.1, "O202–Sb209": 2.11}, "largest_move_of_a_host_atom_angstrom": {"within 5 Å": 1.51, "beyond": 0.4}, "included_correction_for_periodic_images_eV": 0.11, "near_atoms_angstrom": {"Sb209": [-0.6, 0.46, -0.67], "O155": [0.81, 0.95, 0.6], "O161": [-1.52, -0.82, 0.51], "O170": [0.64, -1.11, -1.3], "O202": [-1.65, 1.98, 0.36], "Si5": [1.12, 1.82, 1.91], "Si4": [-2.16, -1.39, 1.86], "Si140": [0.46, -1.52, -2.82], "O185": [3.36, -1.15, 0.44], "H110": [1.09, -3.5, 0.61], "O143": [-1.04, -2.15, -3.08], "Si8": [3.02, -1.53, 2.02], "Si14": [2.16, 0.25, 3.32], "Si133": [-2.38, 3.2, -0.31], "O184": [2.23, 2.99, 1.53], "O189": [3.82, 1.18, -0.89], "O187": [-2.95, 4.13, 0.91]}}, "change of HSE06's formation energy in a cell of twice the area, eV": 0.0, "higher_forms_without_the_electronic_search": {"r²SCAN": [{"eV_higher": 0.26, "net_spin_moment_mu_B": 0, "new_bonds_angstrom": {"O155–Sb209": 1.97, "O161–Sb209": 2.07, "O170–Sb209": 1.97, "O202–Sb209": 2.15}}, {"eV_higher": 0.3, "net_spin_moment_mu_B": 0, "new_bonds_angstrom": {"Si4–O155": 1.61, "Si5–Sb209": 2.86, "Si10–O161": 1.64, "O155–Sb209": 2.05, "O170–Sb209": 1.95, "O202–Sb209": 2.01}, "broken_bonds_angstrom": {"Si4–Si10": 3.09, "Si5–O155": 4.68}}, {"eV_higher": 0.52, "net_spin_moment_mu_B": 0, "new_bonds_angstrom": {"Si4–Sb209": 2.82, "Si10–O161": 1.63, "O155–Sb209": 1.98, "O170–Sb209": 1.98, "O202–Sb209": 2.14}, "broken_bonds_angstrom": {"Si4–Si10": 3.19}}, {"eV_higher": 0.61, "net_spin_moment_mu_B": 0, "new_bonds_angstrom": {"Si4–Sb209": 2.78, "Si10–O161": 1.62, "O155–Sb209": 2.01, "O170–Sb209": 2.12, "O202–Sb209": 2.15}, "broken_bonds_angstrom": {"Si4–Si10": 3.17}}, {"eV_higher": 0.78, "net_spin_moment_mu_B": 0, "new_bonds_angstrom": {"Si5–Sb209": 2.78, "Si14–O155": 1.63, "O161–Sb209": 2.02, "O170–Sb209": 2.15, "O202–Sb209": 2.13}, "broken_bonds_angstrom": {"Si5–Si14": 3.16}}, {"eV_higher": 0.86, "net_spin_moment_mu_B": 0, "new_bonds_angstrom": {"Si15–O161": 1.64, "O155–Sb209": 1.95, "O170–Sb209": 2.04, "O202–Sb209": 2.0}, "broken_bonds_angstrom": {"Si4–Si15": 3.19}}]}}], "to_add_to_HSE06's_formation_energies_eV": {"with Si from amorphous SiO₂ that is in equilibrium with the element O": -8.58}, "agreement_of_the_functionals": {"formation_energies_of_one_sign": "3 of 3"}, "run_times": ["r²SCAN relaxation in our DFT code (208 atoms): 37 s on 16 vCPUs (AMD EPYC).", "search of the defect's forms with the learned potential PET-MAD, 2 runs (208 atoms): 494 to 618 s each on 16 vCPUs (AMD EPYC, Intel Xeon).", "r²SCAN single point with a search for lower states in our DFT code (208 atoms): 67 s on 16 vCPUs (AMD EPYC).", "r²SCAN rough single points on the proposed forms in our DFT code, 9 runs (208 atoms): 27 to 170 s each on 16 vCPUs (AMD EPYC, AMD EPYC 9755, Intel Xeon, Intel Xeon 6975P-C).", "r²SCAN relaxation in our DFT code, 35 runs (208 atoms): 10 to 22 s each on one H100.", "relaxations with a learned potential, and not DFT, 6 runs (208 atoms): 10 to 15 s each on one shared H100.", "r²SCAN single point with a search for lower states in our DFT code, 5 runs (208 atoms): 10 to 15 s each on one H100.", "HSE06 relaxation in our DFT code, 2 runs (208 to 416 atoms): 17 to 32 s each on one H200.", "HSE06 single point with a search for lower states in our DFT code (208 atoms): 27 s on one H200.", "HSE06 relaxation in our DFT code, 6 runs (208 to 416 atoms): 13 to 48 s each on one H100.", "HSE06 single point with a search for lower states in our DFT code, 5 runs (208 atoms): 27 to 30 s each on one H100.", "HISS single point with a search for lower states in our DFT code, 3 runs (208 atoms): 41 to 42 s each on one H100.", "HISS single point with a search for lower states in our DFT code (208 atoms): 50 s on one H200.", "TASK single point with a search for lower states in our DFT code, 3 runs (208 atoms): 10 to 12 s each on one H100.", "TASK single point with a search for lower states in our DFT code (208 atoms): 72 s on 16 vCPUs (AMD EPYC)."]}